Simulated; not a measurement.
{"formula": "Rb4LaAc3S8", "space_group": "R-3m", "property": "orbital make-up of the electronic states", "method": {"name": "r²SCAN+rVV10, with Löwdin's projections of the states", "program": "our DFT code", "known_error": "In our tests on 61 crystals, our DFT code and VASP agreed within 0.05 eV on a centre and 1 point on a share nine times in ten, but another choice of orbitals often changes a share by 10 to 60% of itself, and typically moves a centre by 0.1 eV, or by 0.3 for an early metal's d and 0.7 for a metal's p."}, "notes": ["Our DFT code projects the states on free atoms' orbitals, made orthogonal by Löwdin's method, and our own script averages over energy, so counts and shares are approximate.", "A shell's centre is the mean energy of the middle 80% of its filled states, over all its element's atoms, and its marks are the means around their 10% and 90% points. Its count includes its share of the bonds, so a formally empty shell has one too.", "Energies are from the valence-band top, and states are counted down to −12 eV, or −17 for Rb 4p, La 5d, Ac 6d and S 3p. A shell may have gaps between its marks, so its centre is a mean and needn't be a level. Weight in a distant band can pull a mark far out, and the centre too.", "The shares of the highest filled and the lowest empty state are means over any states that are degenerate with them. Those within 0.3 eV can differ, since a flatter band nearby can outweigh that state.", "The rest of the states lies in shells that aren't named, such as most elements' outer s, or in no orbital, as between the atoms. Most metals' empty p shells aren't projected on, so their neighbours' counts and shares take in part of that weight.", "The d shells of La and Ac are wide enough to take in part of the neighbours' states, so their weight in the filled states can be too high.", "The f shell of La is empty in the free atom, so its count is mixed in from other states, and its weight in the filled states depends much on the projection.", "The f shell of Ac is empty in the free atom, so its count is mixed in from other states, and its weight in the filled states depends much on the projection.", "These states are calculated without spin–orbit coupling, which would split Rb 4p.", "The remaining notes are on the crystal's structure and ground state.", "The gap in r²SCAN+rVV10 is typically 20 to 30% too narrow, by our tests."], "structure": {"cell": {"a": 8.803, "c": 22.858}, "sites": [["Rb", "3a", 0, 0, 0], ["Rb", "9e", 0.5, 0, 0], ["La", "3b", 0, 0, 0.5], ["Ac", "9d", 0.5, 0, 0.5], ["S", "6c", 0, 0, 0.236], ["S", "18h", 0.1634, 0.8366, 0.5681]], "relaxed_in": "r²SCAN+rVV10", "starting_structure": "a calculated one from the Alexandria database"}, "values": {"filled_shells": {"Rb 4p": {"electrons_per_atom": 6.0, "centre_eV": -9.66, "lower_mark_eV": -10.2, "upper_mark_eV": -9.4}, "La 5d": {"electrons_per_atom": 1.7, "centre_eV": null, "lower_mark_eV": null, "upper_mark_eV": -0.6}, "La 4f": {"electrons_per_atom": 0.2, "centre_eV": -0.42, "lower_mark_eV": -3.2, "upper_mark_eV": -0.1}, "Ac 6d": {"electrons_per_atom": 1.8, "centre_eV": null, "lower_mark_eV": null, "upper_mark_eV": -0.6}, "Ac 5f": {"electrons_per_atom": 0.5, "centre_eV": -1.75, "lower_mark_eV": -10.1, "upper_mark_eV": -0.1}, "S 3p": {"electrons_per_atom": 4.9, "centre_eV": -0.8, "lower_mark_eV": -1.7, "upper_mark_eV": -0.2}}, "shares_within_0.3_eV_of_the_valence_band_top_percent": {"S 3p": 89, "Ac 5f": 4, "Ac 6d": 1, "La 4f": 1, "the rest": 4}, "shares_within_0.3_eV_of_the_conduction_band_bottom_percent": {"Ac 6d": 50, "La 5d": 21, "S 3p": 7, "Ac 5f": 1, "La 4f": 1, "the rest": 20}, "shares_of_the_highest_filled_state_percent": {"S 3p": 88, "Ac 5f": 8, "La 4f": 2, "the rest": 2}, "shares_of_the_lowest_empty_state_percent": {"Ac 6d": 46, "La 5d": 27, "S 3p": 7, "the rest": 20}}, "ground_state": {"method": "r²SCAN+rVV10", "program": "our DFT code", "energy_above_hull_meV_per_atom": 3, "magnetic_order": "none"}, "notes_on_the_results": {"notes": ["Part of La 5d lies far down, among the s bands, which pull its lower mark down to −10.4 eV, and can pull its centre too, which comes out at −2.13 eV, so neither is given as a value.", "Part of Ac 6d lies far down, among the s bands, which pull its lower mark down to −10.8 eV, and can pull its centre too, which comes out at −2.74 eV, so neither is given as a value.", "The highest energy at which Rb 4p holds most of the states is −9.14 eV, and the next band begins 6.95 eV above that."]}, "run_times": {"this_property": ["Our DFT code, r²SCAN+rVV10 single point with density of states (16 atoms, 4×4×4 k-mesh, 8×8×8 k-mesh for the density of states): 34 s on 16 vCPUs (Intel Xeon)."]}}